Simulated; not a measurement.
{"formula": "Sr2Fe2O5", "space_group": "Pbcm", "property": "electronic permittivity and Born charges", "method": {"name": "HSE06 perturbation theory, with the ions held, on the structure from r²SCAN+U (U = 2.5 eV on Fe), in its magnetic order", "program": "dft", "known_error": "In our tests of HSE06 on 15 magnetic insulators, beside four in which it gave no value or didn't finish, the electronic permittivity was typically 6% from the measured one, and no crystal's mean error was much over 10%, except in two compounds of Eu, whose values were 20 and 51% too high."}, "notes": ["The indices and the reflectance, at normal incidence, hold well below the gap and above the vibrations, and the polarisability is by Clausius and Mossotti's relation. A single permittivity is a mean over directions, and the single index and the reflectance follow from the mean electronic permittivity. The principal indices are listed lowest first, and the birefringence is their spread.", "Tensors have x along a and y in the plane of a and b, and a Born tensor is that of the atom at its site's listed position, with a row for each direction of the field. An element's sites are numbered in the structure's order.", "The structure's stability wasn't tested in HSE06.", "The remaining notes are on the crystal's structure and ground state.", "In our tests on oxides, the gap in r²SCAN with a U missed measured ones by 0.5 eV on average, and was about as often too wide as too narrow.", "r²SCAN+U can choose the wrong magnetic order, or give one to a crystal that really has none."], "structure": {"cell": {"a": 5.545, "b": 11.409, "c": 15.475}, "sites": [["Sr", "8e", 0.005, 0.2415, 0.1086], ["Sr", "8e", 0.4937, 0.0084, 0.1087], ["Fe", "4a", 0, 0, 0], ["Fe", "4c", 0.4997, 0.25, 0], ["Fe", "4d", 0.0406, 0.4657, 0.25], ["Fe", "4d", 0.459, 0.7843, 0.25], ["O", "4d", 0.1246, 0.8199, 0.25], ["O", "4d", 0.375, 0.43, 0.25], ["O", "8e", 0.0156, 0.0254, 0.1397], ["O", "8e", 0.2507, 0.1243, 0.5103], ["O", "8e", 0.2493, 0.6256, 0.5065], ["O", "8e", 0.488, 0.2245, 0.1396]], "relaxed_in": "r²SCAN+U (U = 2.5 eV on Fe)", "starting_structure": "a calculated one from the Materials Project"}, "values": {"electronic_permittivity": 4.37, "refractive_index": 2.09, "principal_refractive_indices": [2.058, 2.081, 2.133], "birefringence": 0.074, "reflectance_below_the_gap": 0.125, "electronic_polarisability_Å3_per_formula_unit": 15.5, "electronic_permittivity_tensor": [[4.33, 0, 0], [0, 4.24, 0], [0, 0, 4.55]], "born_charges_e": [{"site": "Sr1", "mean": 2.47, "tensor": [[2.43, -0.05, -0.12], [-0.04, 2.56, 0.13], [-0.05, -0.03, 2.43]]}, {"site": "Sr2", "mean": 2.47, "tensor": [[2.44, -0.07, 0.13], [-0.05, 2.56, -0.13], [0.03, 0.03, 2.42]]}, {"site": "Fe1", "mean": 4.34, "tensor": [[4.44, -0.02, -0.08], [-0.01, 4.6, -0.45], [0.06, 0.27, 3.97]]}, {"site": "Fe2", "mean": 4.34, "tensor": [[4.43, 0, 0], [0, 4.6, 0.45], [0, -0.28, 3.98]]}, {"site": "Fe3", "mean": 2.84, "tensor": [[2.69, 0.38, 0], [-0.02, 2.15, 0], [0, 0, 3.68]]}, {"site": "Fe4", "mean": 2.84, "tensor": [[2.68, 0.39, 0], [-0.01, 2.15, 0], [0, 0, 3.68]]}, {"site": "O1", "mean": -2.07, "tensor": [[-2.69, 0.77, 0], [0.55, -1.89, 0], [0, 0, -1.64]]}, {"site": "O2", "mean": -2.08, "tensor": [[-2.7, 0.77, 0], [0.55, -1.89, 0], [0, 0, -1.64]]}, {"site": "O3", "mean": -2.35, "tensor": [[-1.67, -0.01, 0.16], [-0.09, -1.88, 0.63], [0.22, 0.49, -3.51]]}, {"site": "O4", "mean": -2.68, "tensor": [[-3.0, -0.92, 0.01], [-0.86, -3.11, 0], [0, -0.02, -1.95]]}, {"site": "O5", "mean": -2.65, "tensor": [[-2.96, -0.92, -0.01], [-0.88, -3.11, 0], [0, 0.02, -1.9]]}, {"site": "O6", "mean": -2.35, "tensor": [[-1.66, -0.01, -0.15], [-0.09, -1.89, -0.63], [-0.21, -0.5, -3.51]]}]}, "ground_state": {"method": "r²SCAN+U", "program": "dft", "energy_above_hull_meV_per_atom": 0, "magnetic_order": "ferrimagnetic"}, "notes_on_the_results": {"notes": ["The remaining notes are on the crystal's structure and ground state.", "Its opposed Fe moments are equal, as in an antiferromagnet, and it counts as ferrimagnetic only because no symmetry relates their sites."]}, "run_times": {"this_property": ["HSE06 single point (72 atoms, 6 k-points, spin-polarised): 2.9 min on 16 vCPUs (Intel Xeon).", "HSE06 DFPT permittivity and Born charges with their ground state (72 atoms, 6 k-points, further k-points of its own for the field's response, spin-polarised): 39 min on 32 vCPUs (Intel Xeon).", "Together these used 21 vCPU-hours."]}}